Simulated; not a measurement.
{"formula": "NbNi3", "space_group": "I4/mmm", "property": "surface energy and work function", "of": {"face": "(0 0 1)", "terminations": ["2 Ni, with NbNi at 1.85 Å beneath it as cut", "NbNi, with 2 Ni at 1.85 Å beneath it as cut"]}, "method": {"name": "r²SCAN on a slab", "program": "dft", "known_error": "In our r²SCAN tests, work functions were 0.2 eV too low on average and up to 0.7 (37 faces of 16 crystals), and five elements' mean surface energies within 21% of measurement; compounds' are untested."}, "notes": ["The slab has no spin, so any moment that Ni would take up at the face is left out.", "The surface stress is rough: in our test on one face of a metal, it went from 0.8 to 1.9 N/m with the mesh and the thickness.", "The cut breaks 30.8 Nb–Ni (2.59 Å) and 30.8 Ni–Ni (2.59 Å) bonds per nm², for the two new faces together.", "The slab's two sides differ, so its energy and stress are their means, and any pair of numbers is in the order of the terminations.", "The slab is bare and stoichiometric. A learned potential (PET-OMat) chose its cut and starting positions, from which r²SCAN relaxed it, with its middle held. A reconstruction may have been missed, and no other thickness was tried.", "The remaining notes are on the crystal's structure and ground state.", "A real form can lie above another if it is made at high pressure or temperature. DFT can also misrank two forms, as r²SCAN puts rutile above anatase, and hcp Co above bcc."], "values": {"mean_surface_energy_J_per_m2": 2.61, "work_function_eV": [4.34, 4.29], "mean_tensile_surface_stress_averaged_over_directions_N_per_m": 2.7, "outer_atoms_move_out_from_slab_middle_A": [{"Ni": -0.12}, {"Nb": 0.05, "Ni": -0.16}]}, "structure": {"cell": {"a": 3.606, "c": 7.416}, "sites": [["Nb", "2a", 0, 0, 0], ["Ni", "2b", 0, 0, 0.5], ["Ni", "4d", 0, 0.5, 0.25]], "relaxed_in": "r²SCAN", "starting_structure": "a calculated one from the Materials Project", "slab": {"atoms": 16, "thickness_A": 14.8, "surface_cell": {"a": 3.61, "b": 3.61, "gamma": 90.0}}}, "ground_state": {"method": "r²SCAN", "program": "dft", "energy_above_hull_meV_per_atom": 7, "magnetic_order": "none"}, "notes_on_the_results": {"notes": ["The remaining notes are on the crystal's structure and ground state.", "The crystal lies 7 meV per atom above another structure of this formula, a measured one (COD 1522733) in space group Pmmn."]}, "run_times": {"this_property": ["The learned potential PET-OMat, first guess at the structure, which DFT may not use (4 atoms): 8 s on 4 vCPUs (Intel Xeon).", "The learned potential PET-OMat, screening and relaxations of candidate slabs, 3 runs (at most 112 atoms): from 22 s (1 face) to 99 s (13 faces) on 16 vCPUs, summing to 2.5 min.", "r²SCAN relaxation in a fixed cell, 4 runs (cell with vacuum): from 1.7 min (28 atoms, 64 k-points, 4 steps) to 5.2 min (40 atoms, 50 k-points, 4 steps) on 16 vCPUs, summing to 12 min.", "r²SCAN single point, 3 runs (cell with vacuum): from 67 s (20 atoms, 225 k-points) to 2.0 min (40 atoms, 105 k-points) on 16 vCPUs, summing to 5.0 min.", "r²SCAN single point, 5 runs: from 63 s (4 atoms, 4,050 k-points) to 2.7 min (16 atoms, 225 k-points, cell with vacuum) on 4 vCPUs (Intel Xeon), summing to 8.9 min.", "Together these used 5.7 vCPU-hours.", "These runs were for 4 cuts of its faces together."]}}